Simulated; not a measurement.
{"formula": "SrAl2Si2", "space_group": "P-3m1", "property": "surface energy and work function", "of": {"face": "(1 0 -1 1)", "termination": "Al, with Si at 0.77 Å beneath it as cut"}, "method": {"name": "r²SCAN on a slab", "program": "dft", "known_error": "In our r²SCAN tests, work functions were 0.2 eV too low on average and up to 0.7 (37 faces of 16 crystals), and five elements' mean surface energies within 21% of measurement; compounds' are untested."}, "notes": ["Those differ slightly, which adds to the error of any difference between the runs, and can by itself fail a check.", "The surface stress is rough: in our test on one face of a metal, it went from 0.8 to 1.9 N/m with the mesh and the thickness.", "The slab is bare and stoichiometric. A learned potential (PET-OMat) chose its cut and starting positions, from which r²SCAN relaxed it. A reconstruction may have been missed, and no other thickness was tried."], "caution": "The crystal's structure or ground state is in some doubt; see the notes after the results.", "structure": {"cell": {"a": 4.191, "c": 7.443}, "sites": [["Sr", "1a", 0, 0, 0], ["Al", "2d", "1/3", "2/3", 0.3755], ["Si", "2d", "1/3", "2/3", 0.7226]], "relaxed_in": "r²SCAN", "starting_structure": "a calculated one from the Materials Project", "slab": {"atoms": 25, "thickness_A": 16.3, "surface_cell": {"a": 4.19, "b": 8.54, "gamma": 75.8}}}, "values": {"surface_energy_J_per_m2": 0.62, "work_function_eV": 3.46, "tensile_surface_stress_averaged_over_directions_N_per_m": 0.3, "outer_atoms_move_out_from_slab_middle_A": {"Al": -0.4}}, "ground_state": {"method": "r²SCAN", "program": "dft", "energy_above_hull_meV_per_atom": 0, "magnetic_order": "none"}, "notes_on_the_results": {"notes": ["The cut breaks 5.8 Al–Si (2.53 Å) and 5.8 Sr–Si (3.18 Å) bonds per nm², besides 2.9 Al–Al (3.05 Å) contacts, for the two new faces together.", "The remaining notes are on the crystal's structure and ground state.", "Learned potentials relaxed some other structures of this formula and put them higher, and DFT didn't calculate them, so one may still be lower."]}, "run_times": {"this_property": ["The learned potential PET-OMat, first guess at the structure, which DFT may not use (5 atoms): 7 s on 4 vCPUs (AMD EPYC).", "The learned potential PET-OMat, screening and relaxations of candidate slabs, 3 runs (at most 112 atoms): from 23 s (1 face) to 2.4 min (12 faces) on 16 vCPUs (Intel Xeon), summing to 3.3 min.", "r²SCAN relaxation in a fixed cell, 5 runs (cell with vacuum): from 7 s (10 atoms, 81 k-points, 4 steps) to 36 s (25 atoms, 45 k-points, 5 steps) on 16 vCPUs (AMD EPYC), summing to 2.0 min.", "r²SCAN single point, 5 runs: from 22 s (10 atoms, 1,008 k-points) to 50 s (25 atoms, 91 k-points, cell with vacuum) on 16 vCPUs, summing to 2.9 min.", "r²SCAN single point, 4 runs: from 14 s (5 atoms, 1,521 k-points) to 57 s (5 atoms, 1,872 k-points) on 4 vCPUs (AMD EPYC), summing to 2.3 min.", "r²SCAN single point (20 atoms, 104 k-points, cell with vacuum): 27 s on 16 vCPUs (AMD EPYC).", "Together these used 2.5 vCPU-hours.", "These runs were for 5 cuts of its faces together."]}}